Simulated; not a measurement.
{"formula": "HgSb2", "space_group": "I4_1/amd", "property": "relaxed structure and formation energy", "method": {"name": "r²SCAN+rVV10", "program": "dft"}, "notes": ["A learned potential took the relaxation's first steps, and DFT finished it. No distortion of lower symmetry was looked for, except any that an order of spins or orbitals brings, so the crystal may be unstable against one.", "The values with spin–orbit coupling rest on a further run, with no atom moved. All the others leave it out.", "The hull is built from a list of measured and predicted phases of these elements, in the same method. Most of those were relaxed by a learned potential and then loosely by DFT, which in a few left the potential's cell as it was.", "The states at the Fermi level are averaged over about 0.1 eV."], "structure": {"origin_choice": 2, "cell": {"a": 5.834, "c": 9.419}, "sites": [["Hg", "4a", 0, 0.75, 0.125], ["Sb", "8e", 0, 0.25, 0.2152]], "relaxed_in": "r²SCAN+rVV10", "before_relaxation": {"source": "a calculated one from the Alexandria database", "space_group": "I4_1/amd", "origin_choice": 2, "cell": {"a": 5.922, "c": 9.57}, "sites": [["Hg", "4a", 0, 0.75, 0.125], ["Sb", "8e", 0, 0.25, 0.2178]]}}, "values": {"formation_energy_eV_per_atom": 0.129, "energy_above_hull_meV_per_atom": 129, "cohesive_energy_eV_per_atom": 1.98, "band_gap_eV": 0.0, "states_at_fermi_level_per_eV_per_atom": 0.35, "unenhanced_sommerfeld_coefficient_mJ_per_K2_per_mol_of_atoms": 0.83, "density_g_per_cm3": 9.2, "volume_Å3_per_atom": 26.71, "magnetic_order": "none", "formation_energy_with_spin_orbit_eV_per_atom": 0.12, "band_gap_with_spin_orbit_eV": 0.0, "states_at_fermi_level_with_spin_orbit_per_eV_per_atom": 0.35, "dimensions_of_bonding": 3, "is_polar": false, "nearest_neighbours_Å": {"Sb–Sb": 2.99, "Hg–Sb": 3.04}, "neighbours": {"Hg": "6 Sb (4 at 3.04 and 2 at 3.20 Å)", "Sb": "3 Sb (2 at 2.99 and 1 at 3.01 Å) and 3 Hg (2 at 3.04 and 1 at 3.20 Å)"}, "shortest_distances_of_other_pairs_Å": {"Hg–Hg": 3.75}, "lowest_mixture_of_other_formulas": [{"formula": "Sb", "share_of_atoms": 0.667}, {"formula": "Hg", "share_of_atoms": 0.333}], "energy_above_that_mixture_meV_per_atom": 129}, "notes_on_the_results": {"notes": ["The formation energy is relative to solid Hg and rhombohedral Sb.", "Another structure of this formula, one from Alexandria in space group P-3m1, lies 87 meV per atom below the crystal. That structure has a formation energy of 0.042 eV per atom and 28.5 Å³ per atom, and is listed with 3 atoms in its primitive cell. On its own mesh of k-points, that structure's gap is zero in r²SCAN+rVV10.", "No lower state came from starting with parallel spins."], "on_the_method": {"known_error": "On compounds with a large volume per atom in our tests, it missed measured formation enthalpies by 0.06 eV per atom and volumes by 1.7% on average. Its competing phases and elements may have used any of our builds. Put on one zero, their energies agreed within 0.13 meV per atom in nine of ten, but about one magnetic run in fifty ended in another state."}}, "run_times": {"relaxation_and_ground_state": ["The learned potential PET-MAD, first guess at the structure, which DFT may not use (6 atoms): 7 s on 4 vCPUs (AMD EPYC).", "r²SCAN+rVV10 single point, 5 runs (6 atoms): from 6 s (75 k-points, spin-polarised) to 12 s (600 k-points) on 4 vCPUs (Intel Xeon), summing to 43 s.", "r²SCAN+rVV10 relaxation (6 atoms, 245 k-points, 5 steps): 13 s on 4 vCPUs (Intel Xeon).", "r²SCAN+rVV10 relaxation (6 atoms, 600 k-points, 5 steps): 8 s on 16 vCPUs (Intel Xeon).", "r²SCAN+rVV10 single point with band energies (6 atoms, 7×7×7 k-mesh, bands at 145 k-points): 11 s on 16 vCPUs (Intel Xeon).", "r²SCAN+rVV10 single point with density of states (6 atoms, 5×5×5 k-mesh, 10×10×10 k-mesh for the density of states): 15 s on 4 vCPUs (Intel Xeon).", "r²SCAN+rVV10+SOC single point with density of states (6 atoms, 5×5×5 k-mesh, 10×10×10 k-mesh for the density of states): 14 s on 16 vCPUs (Intel Xeon).", "Together these used 14 vCPU-minutes."]}}